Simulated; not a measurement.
{"formula": "NiB", "space_group": "Cmcm", "property": "relaxed structure and ground state", "method": {"name": "vdW-DF3-opt2", "program": "VASP 6.6.1", "in_general": "The crystal is relaxed with density functional theory in VASP, a plane-wave PAW code, using vdW-DF3-opt2, a nonlocal van der Waals functional, with spin. DFT starts from a learned potential's guess (PET-MAD or PET-OMat) where that lies near the starting structure, and from the starting structure too where the guess goes far. A few collinear magnetic orders are tried wherever a moment survives, and the relaxation keeps the starting symmetry unless such an order lowers it. All this is at 0 K, for perfectly ordered crystals, without zero-point energy, spin–orbit coupling or a Hubbard U. VASP gives the energies, forces and stresses, and our own optimiser moves the atoms and the cell, with the stress corrected for the finite cutoff."}, "structure": {"cell": {"a": 2.936, "b": 7.332, "c": 2.972}, "sites": [["Ni", "4c", 0, 0.1474, 0.25], ["B", "4c", 0, 0.4328, 0.25]], "relaxed_in": "vdW-DF3-opt2", "starting_structure": "a measured one from the Crystallography Open Database", "before_relaxation": {"space_group": "Cmcm", "cell": {"a": 2.925, "b": 7.396, "c": 2.966}, "sites": [["Ni", "4c", 0, 0.146, 0.25], ["B", "4c", 0, 0.44, 0.25]]}}, "values": {"volume_Å3_per_atom": 8.0, "density_g_per_cm3": 7.22, "formation_energy_eV_per_atom": -0.24, "band_gap_eV": 0.0, "magnetic_order": "none"}, "measured": ["Measured at an unlisted temperature: a = 2.925 Å, b = 7.396 Å and c = 2.966 Å (Wyckoff, Crystal Structures, volume 1, 1963; COD 9008947). The relaxed volume is 0.3% smaller. In the measured cell, the relaxed fractional coordinates put every atom within 0.06 Å of its measured place."], "notes_on_the_results": {"notes": ["Relaxed NiB: space group Cmcm, 4 atoms in the primitive cell, 8.00 Å³ per atom, 7.22 g/cm³", "Neighbours: Ni has 7 B (1 at 2.09, 2 at 2.15 and 4 at 2.17 Å) and 6 Ni (4 at 2.57 and 2 at 2.62 Å). B has 2 B at 1.78 Å (113° apart) and 7 Ni (1 at 2.09, 2 at 2.15 and 4 at 2.17 Å).", "Formation energy: −0.240 eV per atom, from ferromagnetic fcc Ni (space group Fm-3m) and α-rhombohedral B (space group R-3m).", "Magnetism: no moments. No lower state came from starting with parallel spins.", "Band gap (vdW-DF3-opt2): none, so it is a metal. Its electrons could fill whole bands, but these overlap the next by at least 1.94 eV. The density of states at the Fermi level, averaged over about 0.1 eV, is 0.27 per eV per atom."]}, "run_times": {"this_calculation": ["VASP, vdW-DF3-opt2 single point, 4 runs (4 atoms, light settings): from 21 s (160 k-points, spin-polarised) to 39 s (864 k-points, spin-polarised) on 16 vCPUs, summing to 2.1 min.", "The learned potential PET-OMat, finite-difference Hessian to precondition DFT's relaxation, 2 runs (4 atoms): 6 to 7 s each on 4 vCPUs (AMD EPYC).", "VASP, vdW-DF3-opt2 relaxation, 2 runs (4 atoms): 1.9 min (560 k-points, 4 steps) and 3.3 min (3,600 k-points, 3 steps) on 16 vCPUs.", "VASP, vdW-DF3-opt2 single point with band energies (4 atoms, 1,440 k-points, bands at 518 k-points): 67 s on 16 vCPUs (Intel Xeon).", "Together these used 2.3 vCPU-hours."]}}